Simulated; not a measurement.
{"formula": "BaNb2F12", "space_group": "P1", "property": "elastic stiffness", "method": {"name": "r²SCAN, from the stresses under strains of about 1% with the atoms relaxed, at 0 K", "program": "dft", "known_error": "In our tests of r²SCAN on semiconductors and insulators without moments, the bulk modulus was typically 6% from the measured one (167 crystals), and the shear modulus 4%, mostly too high (57)."}, "notes": ["The constants are the independent ones, in Voigt's notation, with x along a and y in the plane of a and b.", "The first three moduli are a polycrystal's, as Hill's means of Reuss's and Voigt's bounds, and they give the sound speeds and the Debye temperature. The hydrostatic bulk modulus is a single crystal's, in the limit of zero pressure. The minimum conductivity is Cahill's estimate of what vibrations alone would carry in the same solid fully disordered, at high temperature, and isn't the crystal's.", "An elastically stable crystal can still have unstable vibrations.", "The remaining notes are on the crystal's structure and ground state.", "The gap of a halide in r²SCAN is typically 25 to 35% too narrow, by our tests."], "caution": "Some of these results are doubtful; see the notes after them.", "structure": {"cell": {"a": 5.683, "b": 5.68, "c": 8.769, "alpha": 79.09, "beta": 85.63, "gamma": 62.79}, "sites": [["Ba", "1a", 0, 0, 0], ["Nb", "1a", 0.3573, 0.2681, 0.2209], ["Nb", "1a", 0.3333, 0.4605, 0.6364], ["F", "1a", 0.0032, 0.7093, 0.5547], ["F", "1a", 0.124, 0.1261, 0.2978], ["F", "1a", 0.2249, 0.6231, 0.261], ["F", "1a", 0.6496, 0.1953, 0.751], ["F", "1a", 0.4478, 1.0128, 0.0743], ["F", "1a", 0.279, 0.6889, 0.7812], ["F", "1a", 0.3731, 0.2385, 0.4745], ["F", "1a", 0.547, 0.4095, 0.0618], ["F", "1a", 0.5361, 0.5908, 0.5058], ["F", "1a", 0.7065, 0.0223, 0.2833], ["F", "1a", 1.1684, 0.2578, 0.7583], ["F", "1a", 1.0705, 0.4709, 0.0599]], "relaxed_in": "r²SCAN", "starting_structure": "a calculated one from the Open Quantum Materials Database"}, "values": {"bulk_modulus_GPa": 19.2, "shear_modulus_GPa": 7.6, "young_modulus_GPa": 20.1, "poisson_ratio": 0.33, "elastically_stable": true, "elastic_constants_GPa": {"C11": 25.6, "C12": 14.8, "C13": 13.4, "C22": 26.0, "C23": 17.2, "C33": 48.7, "C44": 13.6, "C55": 8.0, "C66": 4.4, "C14": -1.4, "C15": 4.3, "C16": 0.0, "C24": 3.5, "C25": 3.0, "C26": 1.2, "C34": 2.2, "C35": 6.1, "C36": -2.8, "C45": -2.0, "C46": 0.3, "C56": -0.1}, "density_g_per_cm3": 3.7, "hydrostatic_bulk_modulus_GPa": 17.2, "bulk_modulus_bounds_GPa": [17.2, 21.2], "shear_modulus_bounds_GPa": [6.3, 8.9], "universal_anisotropy_index": 2.2, "bulk_over_shear_modulus": 2.54, "young_moduli_along_x_y_z_GPa": [15.6, 13.6, 32.0], "linear_compressibilities_along_x_y_z_per_TPa": [26.0, 21.9, 10.1], "longitudinal_sound_speed_km_per_s": 2.82, "transverse_sound_speed_km_per_s": 1.43, "mean_sound_speed_km_per_s": 1.6, "debye_temperature_K": 188, "minimum_lattice_thermal_conductivity_W_per_m_K": 0.49}, "ground_state": {"method": "r²SCAN", "program": "dft", "energy_above_hull_meV_per_atom": 26, "magnetic_order": "none"}, "notes_on_the_results": {"notes": ["The crystal is so anisotropic that its polycrystal's shear modulus, and what follows from that, is only a rough guide.", "The remaining notes are on the crystal's structure and ground state.", "The crystal's relaxation moved far from the starting structure."]}, "run_times": {"this_property": ["r²SCAN relaxation in a fixed cell for the elastic constants, 13 runs (15 atoms, 75 k-points): from 19 s (6 steps) to 37 s (7 steps) on 16 vCPUs (AMD EPYC), summing to 6.3 min."]}}